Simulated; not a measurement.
{"formula": "Sc3As", "space_group": "Pnma", "property": "magnetic ground state among collinear orders", "method": {"name": "r²SCAN", "program": "dft", "known_error": "On metals with no moment on V to Ni or in an f shell in our tests, it told rightly whether a magnet has a net moment or is an antiferromagnet in 4 of 7, gave moments to 7 of 18 that have no magnetic order, and made weak magnets' moments several times too large. Its competing phases and elements may have used any of our builds. Put on one zero, their energies agreed within 0.13 meV per atom in nine of ten, but about one magnetic run in fifty ended in another state."}, "structure": {"cell": {"a": 6.877, "b": 8.632, "c": 5.865}, "sites": [["Sc", "4c", 0.0236, 0.25, 0.1418], ["Sc", "8d", 0.1803, 0.0473, 0.6432], ["As", "4c", 0.3744, 0.25, 0.9199]], "relaxed_in": "r²SCAN", "starting_structure": "a calculated one from the Alexandria database"}, "values": {"magnetic_order": "none", "kind_of_order_is_decided_in_this_method": true, "net_moment_μB_per_formula_unit": 0.0}, "ground_state": {"method": "r²SCAN", "program": "dft", "energy_above_hull_meV_per_atom": 7}, "notes_on_the_results": {"notes": ["No lower state came from starting with parallel or opposed spins."]}}